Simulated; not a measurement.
{"formula": "Ti6PtBi", "space_group": "Pm-3", "property": "Bader charges", "method": {"name": "r²SCAN, with Bader's analysis of the density", "program": "our DFT code", "known_error": "In our tests on over 100 crystals, our DFT code's and VASP's mean charges of an element differed by 0.01 e in the median, and by about 0.3 e at most, in perchlorates, where our DFT code's match a calculation with all the electrons."}, "notes": ["A Bader charge is not an oxidation state: in a salt it's usually smaller, and in an alloy it also counts how the atoms share the space.", "Our own script averages the atoms' charges, and gives any maximum of the density on a bond between two like atoms of a non-metal or metalloid to those atoms.", "Electrons between the atoms, as in an electride, count as an atom's unless the density has a maximum there.", "The values leave out spin–orbit coupling."], "caution": "The crystal's structure or ground state is in some doubt; see the notes after the results.", "structure": {"cell": {"a": 5.15}, "sites": [["Ti", "6f", 0.2372, 0, 0.5], ["Pt", "1a", 0, 0, 0], ["Bi", "1b", 0.5, 0.5, 0.5]], "relaxed_in": "r²SCAN", "starting_structure": "a calculated one from the Open Quantum Materials Database"}, "values": {"mean_charges_e": {"Ti": 0.74, "Pt": -2.84, "Bi": -1.59}, "mean_basin_volumes_Å3": {"Ti": 13.2, "Pt": 29.0, "Bi": 28.2}}, "ground_state": {"method": "r²SCAN", "program": "our DFT code", "energy_above_hull_meV_per_atom": 22, "magnetic_order": "antiferromagnetic", "kind_of_order_is_decided_in_this_method": false}, "notes_on_the_results": {"notes": ["The remaining notes are on the crystal's structure and ground state.", "The magnetic order is undecided, since the lowest states are too close to rank with confidence. Only some starts reach its moments, and DFT often gives such a metal moments that the real one lacks, so this one's may not be real."]}, "run_times": {"this_property": ["Our DFT code, r²SCAN single point with Bader charges (16 atoms, 432 k-points, spin-polarised): 73 s on 16 vCPUs (AMD EPYC)."]}}